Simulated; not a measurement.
{"material": "ZrNi₂Si₂ on Cd₂SeTe(001)", "family": "metallic compounds on III–V and II–VI semiconductors", "design": {"semiconductor": "Cd2SeTe", "face": "(001)", "contact": "ZrNi2Si2"}, "name": "ZrNi₂Si₂ on Cd₂SeTe(001)", "semiconductor": "Cd2SeTe", "semiconductor_face": "(001)", "contact": "ZrNi2Si2", "contact_structure": "relaxed from COD 1530965", "contact_space_group": "I4/mmm", "spin": "none, so any magnetic order is left out", "terminating_element": null, "segregated_element": null, "method": "Periodic cells of alternating semiconductor and contact, each with two interfaces and its own orientation of the contact, which takes the strain. The learned potential PET-MAD chose each cell's endings and arrangement. Our DFT code then relaxed all but the semiconductor's middle in r²SCAN (PAW, 480 eV). A barrier joins r²SCAN's Fermi level to the bulk's HSE06 band edges through the electrostatic potential in that middle, with spin–orbit coupling in the valence edge. It and the interface energy are means of the cell's two interfaces. The interface energy is against the bulk semiconductor and the strained contact, whose strain energy is the learned potential's, at the chemical potentials given, which are in the middle of any range that is left free, and against the pure element for any added atoms. That with no reservoir has each cell at the potentials that favour it least, of those that the two crystals allow with the difference between the two mixed elements held as given. A relaxation has settled once its forces are under 0.12 eV/Å and the next step promises under 0.03 eV, or once they are under 0.35 eV/Å and two steps have gained under 0.03 eV.", "check_against_measurements": {"summary": "This method failed its comparison with measurements on such contacts. Against 47 published barriers of cleanly laid contacts on III–V crystals, nearly all pure metals and two on an antimony-covered face, it was 0.30 eV off (root mean square), and 0.19 eV too low on average. The difference between two contacts on one crystal was 0.22 eV off, which is worse than the 0.17 eV of predicting none, though the difference between two semiconductors under one metal did beat that. These compounds, the ordered alloys and interface energies are unchecked. So these values are this method's, and aren't known to be a real contact's.", "properties": {}}, "notes": ["every interface is clean and at 0 K; the search lets the outer 3 to 4 Å of each crystal mix, which for a reactive metal can take up most or all of the contact, as that may be only 11 Å thick", "the search is short and can miss the lowest arrangement, and the barriers have no image lowering or band bending", "the k-mesh is shifted to leave out the zone's centre, so states at a band's very edge aren't sampled; a negative barrier means that the Fermi level lies in the band, and its size is rough", "VASP supplied the band edges' small steps from the k-mesh to the true extrema, and the spin–orbit shift", "the two mixed elements' chemical potentials differ as the energies of formation of CdSe and CdTe do, or as nearly as the contact allows", "Cd₂SeTe is an ordered crystal, which stands for the alloy with equal parts", "a parent compound's calculated gap is 0.2 to 0.4 eV too narrow, so this crystal's is probably narrower than the real alloy's", "the comparison with measurements above has no II–VI crystal; in a separate one, electron barriers on ZnS, ZnTe and CdTe were nearly 0.4 eV too low"], "caution": "Some of these results are doubtful; see the notes after them.", "electron_barrier_eV": -0.07, "hole_barrier_eV": 1.16, "hse06_band_gap_eV": 1.1, "interface_energy_J_per_m2": 1.07, "interface_energy_with_no_reservoir_J_per_m2": 2.66, "values_are": "means over the cells", "cells_without_a_result": 0, "barrier_standard_error_eV": 0.18, "barrier_standard_error_is": "from the difference between a cell's two interfaces", "chemical_potentials_against_the_elements_eV": {"Cd": -0.55, "Se": -0.95, "Te": -0.55, "Zr": -1.41, "Ni": -0.71, "Si": -0.71}, "cells": [{"contact_face": "(001)", "contact_strains_percent": [-5.1, -5.1], "area_angstrom2": 101.3, "formula": "Cd40Ni48Se28Si48Te21Zr32", "electron_barrier_eV": -0.04, "hole_barrier_eV": 1.14, "interface_energy_J_per_m2": 0.73, "rough_electron_barriers_at_the_semiconductors_upper_and_lower_faces_from_the_field_in_its_middle_eV": [-0.27, 0.18], "k_mesh": [4, 4, 1], "largest_force_eV_per_angstrom": 0.034, "relaxation_settled": true, "thickest_mixed_layer_angstrom": 0.0, "contact_atoms": 128, "contact_atoms_over_3.6_angstrom_from_the_semiconductors": 98, "structure_from_the_learned_potential": {"lattice_angstrom": [[-9.0, 4.501, 0.0], [-4.5, -9.002, 0.0], [-2.401, -2.153, 44.91]], "species": ["Ni", "Ni", "Ni", "Ni", "Ni", "Ni", "Ni", "Ni", "Ni", "Ni", "Ni", "Ni", "Ni", "Ni", "Ni", "Ni", "Si", "Si", "Si", "Si", "Si", "Si", "Si", "Si", "Zr", "Zr", "Zr", "Zr", "Zr", "Zr", "Zr", "Zr", "Se", "Se", "Se", "Se", "Se", "Se", "Se", "Cd", "Cd", "Cd", "Cd", "Cd", "Te", "Te", "Te", "Te", "Te", "Cd", "Cd", "Cd", "Cd", "Cd", "Se", "Se", "Se", "Se", "Se", "Cd", "Cd", "Cd", "Cd", "Cd", "Te", "Te", "Te", "Te", "Te", "Cd", "Cd", "Cd", "Cd", "Cd", "Se", "Se", "Se", "Se", "Se", "Cd", "Cd", "Cd", "Cd", "Cd", "Te", "Te", "Te", "Te", "Te", "Cd", "Cd", "Cd", "Cd", "Cd", "Se", "Se", "Se", "Se", "Se", "Cd", "Cd", "Cd", "Cd", "Cd", "Te", "Te", "Te", "Te", "Te", "Cd", "Cd", "Cd", "Cd", "Cd", "Te", "Se", "Se", "Se", "Se", "Se", "Se", "Zr", "Zr", "Zr", "Zr", "Zr", "Zr", "Zr", "Zr", "Si", "Si", "Si", "Si", "Si", "Si", "Si", "Si", "Ni", "Ni", "Ni", "Ni", "Ni", "Ni", "Ni", "Ni", "Ni", "Ni", "Ni", "Ni", "Ni", "Ni", "Ni", "Ni", "Si", "Si", "Si", "Si", "Si", "Si", "Si", "Si", "Zr", "Zr", "Zr", "Zr", "Zr", "Zr", "Zr", "Zr", "Si", "Si", "Si", "Si", "Si", "Si", "Si", "Si", "Ni", "Ni", "Ni", "Ni", "Ni", "Ni", "Ni", "Ni", "Ni", "Ni", "Ni", "Ni", "Ni", "Ni", "Ni", "Ni", "Si", "Si", "Si", "Si", "Si", "Si", "Si", "Si", "Zr", "Zr", "Zr", "Zr", "Zr", "Zr", "Zr", "Zr", "Si", "Si", "Si", "Si", "Si", "Si", "Si", "Si"], "cartesian_positions_angstrom": [[-6.823, -2.472, -18.854], [-7.958, 0.898, -18.836], [-5.691, -0.203, -18.809], [-9.115, -1.35, -18.784], [-5.712, -5.778, -18.782], [-9.082, 4.31, -18.774], [-4.58, 2.057, -18.766], [-2.345, 0.935, -18.764], [-10.236, 2.036, -18.754], [-4.564, -3.559, -18.749], [-6.805, 3.178, -18.759], [-7.958, -4.698, -18.738], [-3.457, -1.317, -18.729], [-12.423, -2.43, -18.73], [-11.331, -0.2, -18.699], [-10.197, -3.586, -18.696], [-8.519, 2.583, -17.509], [-5.142, -7.473, -17.486], [-7.4, -0.823, -17.47], [-4.035, 0.387, -17.352], [-6.266, -4.076, -17.347], [-2.897, -3.003, -17.314], [-9.62, -5.295, -17.311], [-10.754, -1.887, -17.29], [-6.309, 1.395, -16.418], [-11.851, -4.15, -16.364], [-1.801, -0.748, -16.359], [-7.38, -6.362, -16.326], [-9.615, 0.306, -16.296], [-5.13, -1.819, -16.251], [-4.039, -5.185, -16.244], [-8.499, -3.043, -16.183], [-8.501, 2.587, -15.074], [-5.088, -7.511, -15.045], [-7.305, -0.833, -14.698], [-6.5, -4.417, -14.426], [-3.462, -0.731, -14.259], [-10.264, -3.896, -14.196], [-2.338, -4.529, -14.169], [-5.106, 2.371, -13.866], [-2.252, -2.363, -12.542], [-11.094, -2.056, -12.541], [-6.797, -2.173, -12.433], [-6.666, -6.073, -12.274], [-8.772, 2.247, -11.284], [-4.579, 2.265, -11.034], [-4.383, -6.787, -10.927], [-4.527, -2.344, -10.86], [-8.976, -2.195, -10.733], [-9.057, 4.28, -9.395], [-8.968, 0.26, -9.322], [-4.478, -0.002, -9.292], [-9.082, -4.561, -9.218], [-4.489, -4.578, -9.147], [-11.339, -4.515, -7.812], [-11.199, 0.014, -7.794], [-6.792, -4.525, -7.792], [-6.728, 0.03, -7.818], [-2.236, -0.007, -7.834], [-6.75, 2.25, -6.324], [-11.251, -2.25, -6.324], [-6.75, -6.751, -6.324], [-6.75, -2.25, -6.324], [-2.25, -2.25, -6.324], [-4.5, 2.25, -4.631], [-9.0, -2.25, -4.631], [-4.5, -6.751, -4.631], [-4.5, -2.25, -4.631], [-9.0, 2.25, -4.631], [-9.0, -4.501, -2.94], [-9.0, 0.0, -2.94], [-4.5, -4.501, -2.94], [-4.5, 0.0, -2.94], [0.0, 0.0, -2.94], [-11.251, -4.501, -1.47], [-11.251, 0.0, -1.47], [-6.75, -4.501, -1.47], [-6.75, 0.0, -1.47], [-2.25, 0.0, -1.47], [-6.75, 2.25, 0.0], [-11.251, -2.25, 0.0], [-6.75, -6.751, 0.0], [-6.75, -2.25, 0.0], [-2.25, -2.25, 0.0], [-4.5, 2.25, 1.693], [-9.0, -2.25, 1.693], [-4.5, -6.751, 1.693], [-4.5, -2.25, 1.693], [-9.0, 2.25, 1.693], [-9.0, -4.501, 3.384], [-9.0, 0.0, 3.384], [-4.5, -4.501, 3.384], [-4.5, 0.0, 3.384], [0.0, 0.0, 3.384], [-11.251, -4.501, 4.854], [-11.251, 0.0, 4.854], [-6.75, -4.501, 4.854], [-6.75, 0.0, 4.854], [-2.25, 0.0, 4.854], [-6.75, 2.25, 6.324], [-11.251, -2.25, 6.324], [-6.75, -6.751, 6.324], [-6.75, -2.25, 6.324], [-2.25, -2.25, 6.324], [-4.528, 2.23, 8.024], [-8.981, -2.304, 7.949], [-4.519, -6.75, 8.098], [-4.474, -2.169, 8.103], [-8.993, 2.258, 8.095], [-12.97, -4.483, 9.697], [-3.996, -4.449, 9.672], [-9.006, -4.52, 9.65], [-8.765, -0.057, 9.651], [-4.582, 0.069, 9.873], [-10.826, -1.099, 11.21], [-6.79, -0.055, 11.367], [-2.833, 1.088, 11.542], [-11.208, -4.916, 11.677], [-7.661, -4.09, 11.921], [-4.242, -2.964, 12.105], [-9.789, 2.632, 12.292], [-9.849, -2.98, 13.462], [-7.469, 1.594, 13.495], [-8.564, -6.291, 13.529], [-6.445, -1.815, 13.513], [-13.128, -4.117, 13.623], [-3.026, -0.671, 13.61], [-5.379, -5.035, 13.651], [-2.026, -4.016, 13.645], [-8.697, -0.681, 14.495], [-3.109, -6.31, 14.523], [-6.357, -7.385, 14.575], [-5.267, 0.461, 14.562], [-10.848, -5.195, 14.614], [-7.589, -4.014, 14.719], [-9.764, 2.698, 14.764], [-4.224, -2.881, 14.788], [-10.39, -1.241, 15.921], [-6.991, -0.104, 15.921], [-3.574, 1.035, 15.967], [-9.217, 0.973, 15.988], [-11.482, -3.476, 15.984], [-5.829, 2.12, 16.011], [-4.719, -6.85, 16.021], [-1.344, -0.081, 16.03], [-3.615, -4.628, 16.043], [-8.143, -2.305, 16.026], [-8.057, 3.271, 16.048], [-4.75, -1.171, 16.064], [-6.973, -5.736, 16.059], [-2.478, -2.347, 16.084], [-9.244, -4.606, 16.104], [-5.898, -3.47, 16.131], [-9.824, -2.882, 17.388], [-6.452, -1.743, 17.398], [-7.53, 1.552, 17.375], [-8.659, -6.32, 17.401], [-5.292, -5.179, 17.416], [-10.907, 0.429, 17.378], [-3.039, -0.633, 17.4], [-13.151, -4.035, 17.392], [-10.913, -5.172, 18.547], [-7.552, -4.032, 18.556], [-8.678, -0.66, 18.551], [-5.287, 0.462, 18.562], [-6.407, -7.417, 18.562], [-12.053, -1.786, 18.558], [-4.171, -2.904, 18.542], [-9.789, 2.707, 18.533], [-9.802, -2.914, 19.715], [-6.421, -1.784, 19.72], [-7.545, 1.581, 19.708], [-8.663, -6.294, 19.723], [-5.295, -5.16, 19.731], [-10.925, 0.464, 19.709], [-3.036, -0.665, 19.721], [-13.166, -4.048, 19.717], [-11.484, -3.481, 21.086], [-8.112, -2.35, 21.079], [-9.236, 1.025, 21.08], [-5.857, 2.146, 21.08], [-6.98, -5.728, 21.093], [-3.605, -4.598, 21.091], [-4.728, -1.224, 21.086], [-1.352, -0.105, 21.093], [-9.234, -4.603, 21.084], [-5.854, -3.469, 21.091], [-6.983, -0.099, 21.088], [-3.6, 1.022, 21.092], [-4.73, -6.856, 21.087], [-10.363, -1.225, 21.08], [-2.479, -2.352, 21.09], [-8.109, 3.266, 21.086], [-10.923, -5.172, 22.45], [-7.543, -4.035, 22.446], [-8.675, -0.665, 22.446], [-5.291, 0.463, 22.454], [-6.414, -7.416, 22.462], [-12.046, -1.791, 22.453], [-4.166, -2.908, 22.459], [-9.794, 2.708, 22.464], [-7.548, 1.579, 23.615], [-8.664, -6.287, 23.612], [-9.797, -2.92, 23.614], [-6.414, -1.781, 23.614], [-3.04, -0.66, 23.638], [-13.172, -4.043, 23.621], [-5.288, -5.159, 23.615], [-10.922, 0.463, 23.629], [-10.946, -5.191, 24.77], [-7.515, -4.043, 24.761], [-8.662, -0.66, 24.764], [-5.298, 0.474, 24.777], [-6.4, -7.403, 24.79], [-12.076, -1.803, 24.773], [-4.179, -2.917, 24.783], [-9.777, 2.722, 24.793]]}, "structure_relaxed_in_r2scan": {"lattice_angstrom": [[-9.0, 4.501, 0.0], [-4.5, -9.002, 0.0], [-2.394, -2.157, 44.942]], "species": ["Ni", "Ni", "Ni", "Ni", "Ni", "Ni", "Ni", "Ni", "Ni", "Ni", "Ni", "Ni", "Ni", "Ni", "Ni", "Ni", "Si", "Si", "Si", "Si", "Si", "Si", "Si", "Si", "Zr", "Zr", "Zr", "Zr", "Zr", "Zr", "Zr", "Zr", "Se", "Se", "Se", "Se", "Se", "Se", "Se", "Cd", "Cd", "Cd", "Cd", "Cd", "Te", "Te", "Te", "Te", "Te", "Cd", "Cd", "Cd", "Cd", "Cd", "Se", "Se", "Se", "Se", "Se", "Cd", "Cd", "Cd", "Cd", "Cd", "Te", "Te", "Te", "Te", "Te", "Cd", "Cd", "Cd", "Cd", "Cd", "Se", "Se", "Se", "Se", "Se", "Cd", "Cd", "Cd", "Cd", "Cd", "Te", "Te", "Te", "Te", "Te", "Cd", "Cd", "Cd", "Cd", "Cd", "Se", "Se", "Se", "Se", "Se", "Cd", "Cd", "Cd", "Cd", "Cd", "Te", "Te", "Te", "Te", "Te", "Cd", "Cd", "Cd", "Cd", "Cd", "Te", "Se", "Se", "Se", "Se", "Se", "Se", "Zr", "Zr", "Zr", "Zr", "Zr", "Zr", "Zr", "Zr", "Si", "Si", "Si", "Si", "Si", "Si", "Si", "Si", "Ni", "Ni", "Ni", "Ni", "Ni", "Ni", "Ni", "Ni", "Ni", "Ni", "Ni", "Ni", "Ni", "Ni", "Ni", "Ni", "Si", "Si", "Si", "Si", "Si", "Si", "Si", "Si", "Zr", "Zr", "Zr", "Zr", "Zr", "Zr", "Zr", "Zr", "Si", "Si", "Si", "Si", "Si", "Si", "Si", "Si", "Ni", "Ni", "Ni", "Ni", "Ni", "Ni", "Ni", "Ni", "Ni", "Ni", "Ni", "Ni", "Ni", "Ni", "Ni", "Ni", "Si", "Si", "Si", "Si", "Si", "Si", "Si", "Si", "Zr", "Zr", "Zr", "Zr", "Zr", "Zr", "Zr", "Zr", "Si", "Si", "Si", "Si", "Si", "Si", "Si", "Si"], "cartesian_positions_angstrom": [[-6.824, -2.458, -18.821], [-7.965, 0.919, -18.86], [-5.685, -0.187, -18.786], [-9.134, -1.345, -18.796], [-5.709, -5.783, -18.798], [-9.083, 4.31, -18.806], [-4.578, 2.063, -18.768], [-2.352, 0.932, -18.785], [-10.251, 2.04, -18.772], [-4.548, -3.552, -18.781], [-6.809, 3.183, -18.787], [-7.961, -4.699, -18.75], [-3.464, -1.302, -18.696], [-12.416, -2.43, -18.759], [-11.333, -0.205, -18.691], [-10.196, -3.59, -18.668], [-8.535, 2.594, -17.52], [-5.14, -7.482, -17.51], [-7.421, -0.786, -17.51], [-4.028, 0.416, -17.305], [-6.242, -4.088, -17.378], [-2.895, -3.012, -17.313], [-9.627, -5.307, -17.294], [-10.763, -1.889, -17.27], [-6.332, 1.421, -16.431], [-11.904, -4.16, -16.354], [-1.781, -0.738, -16.321], [-7.352, -6.35, -16.334], [-9.605, 0.308, -16.279], [-5.108, -1.853, -16.25], [-4.048, -5.2, -16.219], [-8.476, -3.05, -16.209], [-8.494, 2.575, -15.045], [-5.107, -7.513, -15.006], [-7.315, -0.843, -14.763], [-6.455, -4.376, -14.408], [-3.468, -0.842, -14.251], [-10.24, -3.869, -14.232], [-2.331, -4.576, -14.15], [-4.977, 2.405, -13.925], [-2.261, -2.432, -12.508], [-11.104, -2.102, -12.507], [-6.765, -2.244, -12.475], [-6.702, -6.054, -12.294], [-8.799, 2.242, -11.22], [-4.61, 2.276, -11.02], [-4.42, -6.789, -10.912], [-4.526, -2.327, -10.805], [-8.947, -2.199, -10.734], [-9.066, 4.299, -9.364], [-8.967, 0.235, -9.288], [-4.472, 0.032, -9.264], [-9.078, -4.559, -9.204], [-4.498, -4.583, -9.133], [-11.337, -4.51, -7.791], [-11.204, 0.01, -7.773], [-6.794, -4.523, -7.763], [-6.727, 0.026, -7.785], [-2.236, -0.003, -7.798], [-6.75, 2.25, -6.324], [-11.251, -2.25, -6.324], [-6.75, -6.751, -6.324], [-6.75, -2.25, -6.324], [-2.25, -2.25, -6.324], [-4.5, 2.25, -4.631], [-9.0, -2.25, -4.631], [-4.5, -6.751, -4.631], [-4.5, -2.25, -4.631], [-9.0, 2.25, -4.631], [-9.0, -4.501, -2.94], [-9.0, 0.0, -2.94], [-4.5, -4.501, -2.94], [-4.5, 0.0, -2.94], [0.0, 0.0, -2.94], [-11.251, -4.501, -1.47], [-11.251, 0.0, -1.47], [-6.75, -4.501, -1.47], [-6.75, 0.0, -1.47], [-2.25, 0.0, -1.47], [-6.75, 2.25, 0.0], [-11.251, -2.25, 0.0], [-6.75, -6.751, 0.0], [-6.75, -2.25, 0.0], [-2.25, -2.25, 0.0], [-4.5, 2.25, 1.693], [-9.0, -2.25, 1.693], [-4.5, -6.751, 1.693], [-4.5, -2.25, 1.693], [-9.0, 2.25, 1.693], [-9.0, -4.501, 3.384], [-9.0, 0.0, 3.384], [-4.5, -4.501, 3.384], [-4.5, 0.0, 3.384], [0.0, 0.0, 3.384], [-11.251, -4.501, 4.854], [-11.251, 0.0, 4.854], [-6.75, -4.501, 4.854], [-6.75, 0.0, 4.854], [-2.25, 0.0, 4.854], [-6.75, 2.25, 6.324], [-11.251, -2.25, 6.324], [-6.75, -6.751, 6.324], [-6.75, -2.25, 6.324], [-2.25, -2.25, 6.324], [-4.527, 2.25, 8.009], [-8.974, -2.312, 7.953], [-4.519, -6.736, 8.073], [-4.477, -2.164, 8.098], [-8.998, 2.245, 8.065], [-12.961, -4.486, 9.658], [-3.994, -4.443, 9.682], [-9.053, -4.521, 9.707], [-8.8, -0.057, 9.666], [-4.616, 0.089, 9.875], [-10.861, -1.092, 11.228], [-6.816, -0.065, 11.371], [-2.862, 1.107, 11.526], [-11.223, -4.893, 11.624], [-7.662, -4.088, 11.978], [-4.25, -2.948, 12.156], [-9.787, 2.656, 12.266], [-9.844, -3.002, 13.482], [-7.498, 1.601, 13.509], [-8.56, -6.304, 13.529], [-6.462, -1.819, 13.544], [-13.12, -4.145, 13.623], [-2.992, -0.66, 13.606], [-5.362, -5.027, 13.654], [-2.02, -3.981, 13.653], [-8.715, -0.681, 14.468], [-3.12, -6.316, 14.518], [-6.319, -7.387, 14.557], [-5.266, 0.472, 14.544], [-10.844, -5.221, 14.627], [-7.564, -4.009, 14.764], [-9.766, 2.698, 14.8], [-4.199, -2.86, 14.8], [-10.399, -1.248, 15.921], [-6.992, -0.102, 15.918], [-3.556, 1.042, 15.952], [-9.213, 0.958, 16.012], [-11.476, -3.481, 15.982], [-5.822, 2.101, 16.036], [-4.703, -6.853, 16.052], [-1.34, -0.075, 16.056], [-3.606, -4.62, 16.036], [-8.141, -2.286, 16.03], [-8.054, 3.27, 16.066], [-4.746, -1.146, 16.056], [-6.955, -5.746, 16.047], [-2.472, -2.341, 16.116], [-9.234, -4.607, 16.09], [-5.869, -3.465, 16.131], [-9.816, -2.893, 17.387], [-6.44, -1.74, 17.397], [-7.528, 1.551, 17.386], [-8.648, -6.314, 17.4], [-5.285, -5.173, 17.42], [-10.906, 0.424, 17.386], [-3.042, -0.624, 17.406], [-13.138, -4.042, 17.404], [-10.909, -5.175, 18.57], [-7.543, -4.031, 18.576], [-8.672, -0.663, 18.567], [-5.287, 0.464, 18.583], [-6.403, -7.417, 18.572], [-12.045, -1.79, 18.57], [-4.163, -2.906, 18.566], [-9.785, 2.706, 18.566], [-9.796, -2.915, 19.721], [-6.415, -1.782, 19.728], [-7.539, 1.582, 19.723], [-8.651, -6.291, 19.729], [-5.29, -5.161, 19.743], [-10.919, 0.46, 19.72], [-3.032, -0.661, 19.731], [-13.158, -4.047, 19.734], [-11.472, -3.482, 21.108], [-8.107, -2.351, 21.094], [-9.232, 1.024, 21.093], [-5.846, 2.15, 21.095], [-6.977, -5.724, 21.114], [-3.599, -4.596, 21.107], [-4.721, -1.223, 21.1], [-1.348, -0.107, 21.108], [-9.226, -4.602, 21.096], [-5.852, -3.469, 21.098], [-6.976, -0.1, 21.104], [-3.595, 1.024, 21.104], [-4.725, -6.856, 21.097], [-10.355, -1.227, 21.096], [-2.475, -2.353, 21.1], [-8.101, 3.267, 21.103], [-10.913, -5.172, 22.476], [-7.54, -4.03, 22.472], [-8.667, -0.664, 22.465], [-5.286, 0.465, 22.472], [-6.409, -7.417, 22.479], [-12.042, -1.79, 22.471], [-4.166, -2.908, 22.477], [-9.787, 2.706, 22.482], [-7.54, 1.583, 23.642], [-8.658, -6.287, 23.636], [-9.796, -2.917, 23.635], [-6.41, -1.784, 23.636], [-3.033, -0.665, 23.642], [-13.166, -4.045, 23.63], [-5.287, -5.163, 23.627], [-10.918, 0.463, 23.633], [-10.934, -5.187, 24.808], [-7.514, -4.032, 24.799], [-8.648, -0.662, 24.791], [-5.288, 0.472, 24.8], [-6.389, -7.408, 24.809], [-12.078, -1.8, 24.796], [-4.183, -2.921, 24.806], [-9.763, 2.724, 24.814]]}}, {"contact_face": "(110)", "contact_strains_percent": [4.4, -5.1], "area_angstrom2": 101.3, "formula": "Cd35Ni35Se20Si40Te21Zr22", "electron_barrier_eV": -0.09, "hole_barrier_eV": 1.19, "interface_energy_J_per_m2": 1.41, "rough_electron_barriers_at_the_semiconductors_upper_and_lower_faces_from_the_field_in_its_middle_eV": [0.19, -0.38], "depth_of_the_deepest_atom_whose_bonding_differs_from_the_bulks_angstrom": 4.7, "k_mesh": [4, 4, 1], "largest_force_eV_per_angstrom": 0.078, "relaxation_settled": true, "thickest_mixed_layer_angstrom": 0.0, "contact_atoms": 97, "contact_atoms_over_3.6_angstrom_from_the_semiconductors": 71, "structure_from_the_learned_potential": {"lattice_angstrom": [[-9.0, 4.501, 0.0], [-4.5, -9.002, 0.0], [-1.827, 2.809, 38.213]], "species": ["Ni", "Ni", "Ni", "Ni", "Ni", "Ni", "Ni", "Ni", "Zr", "Zr", "Zr", "Si", "Si", "Si", "Si", "Si", "Si", "Si", "Si", "Zr", "Ni", "Ni", "Ni", "Zr", "Te", "Te", "Te", "Te", "Te", "Cd", "Cd", "Cd", "Cd", "Cd", "Se", "Se", "Se", "Se", "Se", "Cd", "Cd", "Cd", "Cd", "Cd", "Te", "Te", "Te", "Te", "Te", "Cd", "Cd", "Cd", "Cd", "Cd", "Se", "Se", "Se", "Se", "Se", "Cd", "Cd", "Cd", "Cd", "Cd", "Te", "Te", "Te", "Te", "Te", "Cd", "Cd", "Cd", "Cd", "Cd", "Se", "Se", "Se", "Se", "Se", "Cd", "Cd", "Cd", "Cd", "Cd", "Te", "Te", "Te", "Te", "Te", "Cd", "Cd", "Cd", "Cd", "Cd", "Se", "Se", "Se", "Se", "Se", "Te", "Zr", "Si", "Si", "Si", "Zr", "Si", "Zr", "Si", "Si", "Zr", "Si", "Zr", "Si", "Ni", "Ni", "Ni", "Ni", "Ni", "Ni", "Ni", "Ni", "Si", "Si", "Si", "Si", "Si", "Si", "Si", "Zr", "Zr", "Si", "Zr", "Zr", "Ni", "Ni", "Ni", "Ni", "Ni", "Ni", "Ni", "Ni", "Zr", "Zr", "Zr", "Zr", "Si", "Si", "Si", "Si", "Si", "Si", "Si", "Si", "Ni", "Ni", "Ni", "Ni", "Ni", "Ni", "Ni", "Ni", "Zr", "Zr", "Zr", "Zr", "Si", "Si", "Si", "Si", "Si", "Si", "Si", "Si"], "cartesian_positions_angstrom": [[-8.218, 2.208, -15.009], [-4.849, -2.358, -15.008], [-3.714, -0.103, -14.982], [-5.925, -4.579, -15.0], [-7.05, -6.841, -14.976], [-9.346, -0.087, -14.938], [-10.472, -2.352, -14.948], [-11.593, -4.582, -14.934], [-7.729, -2.282, -13.815], [-4.322, -6.824, -13.806], [-5.263, 2.138, -13.778], [-5.511, -0.686, -13.695], [-9.769, -4.125, -13.742], [-7.555, 0.551, -13.682], [-4.168, -4.064, -13.714], [-8.839, 3.896, -13.656], [-1.979, 0.388, -13.614], [-7.621, -5.041, -13.638], [-11.1, -0.67, -13.552], [-2.014, -2.37, -13.599], [-3.818, -0.066, -12.368], [-7.077, -6.832, -12.39], [-9.286, -0.073, -12.338], [-6.558, -0.085, -11.275], [-8.963, 2.197, -11.147], [-4.257, -2.188, -11.027], [-8.585, -2.196, -10.994], [-4.944, -6.713, -10.983], [-4.598, 2.118, -10.882], [-4.485, -8.98, -9.415], [-4.549, -4.505, -9.342], [-9.011, -4.488, -9.239], [-9.253, 0.072, -9.28], [-4.258, -0.18, -9.037], [-11.281, -4.498, -7.88], [-11.358, -0.009, -7.792], [-6.766, -4.486, -7.82], [-6.772, 0.0, -7.968], [-2.075, -0.006, -7.716], [-6.75, 2.25, -6.324], [-11.251, -2.25, -6.324], [-6.75, -6.751, -6.324], [-6.75, -2.25, -6.324], [-2.25, -2.25, -6.324], [-4.5, 2.25, -4.631], [-9.0, -2.25, -4.631], [-4.5, -6.751, -4.631], [-4.5, -2.25, -4.631], [-9.0, 2.25, -4.631], [-9.0, -4.501, -2.94], [-9.0, 0.0, -2.94], [-4.5, -4.501, -2.94], [-4.5, 0.0, -2.94], [0.0, 0.0, -2.94], [-11.251, -4.501, -1.47], [-11.251, 0.0, -1.47], [-6.75, -4.501, -1.47], [-6.75, 0.0, -1.47], [-2.25, 0.0, -1.47], [-6.75, 2.25, 0.0], [-11.251, -2.25, 0.0], [-6.75, -6.751, 0.0], [-6.75, -2.25, 0.0], [-2.25, -2.25, 0.0], [-4.5, 2.25, 1.693], [-9.0, -2.25, 1.693], [-4.5, -6.751, 1.693], [-4.5, -2.25, 1.693], [-9.0, 2.25, 1.693], [-9.0, -4.501, 3.384], [-9.0, 0.0, 3.384], [-4.5, -4.501, 3.384], [-4.5, 0.0, 3.384], [0.0, 0.0, 3.384], [-11.251, -4.501, 4.854], [-11.251, 0.0, 4.854], [-6.75, -4.501, 4.854], [-6.75, 0.0, 4.854], [-2.25, 0.0, 4.854], [-6.75, 2.25, 6.324], [-11.251, -2.25, 6.324], [-6.75, -6.751, 6.324], [-6.75, -2.25, 6.324], [-2.25, -2.25, 6.324], [-4.483, 1.986, 8.008], [-9.025, -2.366, 8.026], [-4.458, -6.849, 8.055], [-4.523, -2.219, 8.072], [-9.039, 2.054, 8.031], [-12.965, -4.708, 9.514], [-8.637, -4.74, 9.533], [-9.666, -0.22, 9.65], [-4.457, -4.567, 9.65], [-5.788, -1.519, 10.654], [-6.589, -4.005, 11.185], [-10.805, -4.71, 11.235], [-4.042, 0.357, 11.288], [-7.822, 0.146, 11.522], [-2.486, -4.412, 11.616], [-5.119, -8.384, 11.994], [-5.953, 1.883, 12.208], [-11.667, -1.225, 13.677], [-8.287, -5.837, 13.78], [-9.595, 3.29, 13.837], [-9.409, 0.48, 13.852], [-9.577, -2.282, 13.874], [-11.734, -4.002, 13.886], [-6.15, -6.778, 13.929], [-3.979, -2.369, 13.943], [-6.152, -4.014, 13.916], [-5.982, -1.258, 13.964], [-3.709, 0.361, 14.005], [-7.513, 2.352, 14.225], [-8.9, -4.045, 15.068], [-4.363, -6.27, 15.112], [-7.816, -1.768, 15.139], [-9.99, -6.302, 15.159], [-6.633, 0.488, 15.16], [-3.239, -4.086, 15.156], [-2.214, -1.782, 15.195], [-5.555, -8.512, 15.299], [-10.634, -4.563, 16.5], [-10.522, 0.997, 16.515], [-7.178, -3.498, 16.502], [-8.388, -0.053, 16.517], [-5.035, -4.565, 16.504], [-12.759, -3.47, 16.537], [-4.9, 0.99, 16.565], [-7.236, -6.289, 16.619], [-10.582, -1.77, 16.604], [-2.786, -0.076, 16.633], [-4.977, -1.785, 16.647], [-8.388, 2.764, 16.707], [-5.508, -8.53, 17.926], [-6.668, 0.48, 17.882], [-3.284, -4.032, 17.851], [-8.908, -4.032, 17.849], [-2.131, -1.805, 17.898], [-7.778, -1.782, 17.852], [-4.418, -6.268, 17.86], [-10.048, -6.273, 17.866], [-9.468, 0.469, 19.196], [-6.095, -4.03, 19.185], [-11.709, -4.034, 19.204], [-3.845, 0.475, 19.249], [-3.914, -2.311, 19.214], [-9.536, -2.311, 19.193], [-6.166, -6.799, 19.224], [-7.285, 2.191, 19.25], [-6.028, -1.25, 19.21], [-11.65, -1.254, 19.188], [-8.283, -5.751, 19.203], [-9.403, 3.25, 19.273], [-2.174, -1.771, 20.57], [-7.783, -1.78, 20.528], [-4.394, -6.285, 20.543], [-10.017, -6.293, 20.557], [-3.278, -4.04, 20.532], [-8.904, -4.031, 20.534], [-5.543, -8.519, 20.576], [-6.641, 0.462, 20.561], [-10.573, -1.79, 21.785], [-7.245, -6.276, 21.815], [-8.351, 2.73, 21.864], [-4.94, -1.793, 21.81], [-5.028, -4.572, 21.865], [-10.641, -4.565, 21.865], [-2.794, -0.061, 21.919], [-8.428, -0.058, 21.849], [-7.147, -3.496, 21.843], [-12.765, -3.486, 21.883], [-4.9, 0.987, 21.913], [-10.559, 1.007, 21.868]]}, "structure_relaxed_in_r2scan": {"lattice_angstrom": [[-9.0, 4.501, 0.0], [-4.5, -9.002, 0.0], [-1.829, 2.816, 38.192]], "species": ["Ni", "Ni", "Ni", "Ni", "Ni", "Ni", "Ni", "Ni", "Zr", "Zr", "Zr", "Si", "Si", "Si", "Si", "Si", "Si", "Si", "Si", "Zr", "Ni", "Ni", "Ni", "Zr", "Te", "Te", "Te", "Te", "Te", "Cd", "Cd", "Cd", "Cd", "Cd", "Se", "Se", "Se", "Se", "Se", "Cd", "Cd", "Cd", "Cd", "Cd", "Te", "Te", "Te", "Te", "Te", "Cd", "Cd", "Cd", "Cd", "Cd", "Se", "Se", "Se", "Se", "Se", "Cd", "Cd", "Cd", "Cd", "Cd", "Te", "Te", "Te", "Te", "Te", "Cd", "Cd", "Cd", "Cd", "Cd", "Se", "Se", "Se", "Se", "Se", "Cd", "Cd", "Cd", "Cd", "Cd", "Te", "Te", "Te", "Te", "Te", "Cd", "Cd", "Cd", "Cd", "Cd", "Se", "Se", "Se", "Se", "Se", "Te", "Zr", "Si", "Si", "Si", "Zr", "Si", "Zr", "Si", "Si", "Zr", "Si", "Zr", "Si", "Ni", "Ni", "Ni", "Ni", "Ni", "Ni", "Ni", "Ni", "Si", "Si", "Si", "Si", "Si", "Si", "Si", "Zr", "Zr", "Si", "Zr", "Zr", "Ni", "Ni", "Ni", "Ni", "Ni", "Ni", "Ni", "Ni", "Zr", "Zr", "Zr", "Zr", "Si", "Si", "Si", "Si", "Si", "Si", "Si", "Si", "Ni", "Ni", "Ni", "Ni", "Ni", "Ni", "Ni", "Ni", "Zr", "Zr", "Zr", "Zr", "Si", "Si", "Si", "Si", "Si", "Si", "Si", "Si"], "cartesian_positions_angstrom": [[-8.221, 2.202, -15.03], [-4.844, -2.359, -15.021], [-3.714, -0.103, -14.988], [-5.93, -4.586, -14.993], [-7.046, -6.852, -14.967], [-9.336, -0.095, -14.956], [-10.474, -2.347, -14.934], [-11.586, -4.584, -14.93], [-7.735, -2.272, -13.798], [-4.327, -6.831, -13.821], [-5.253, 2.106, -13.769], [-5.507, -0.7, -13.704], [-9.776, -4.125, -13.725], [-7.566, 0.552, -13.697], [-4.172, -4.049, -13.718], [-8.844, 3.888, -13.687], [-1.97, 0.382, -13.615], [-7.64, -5.063, -13.657], [-11.099, -0.653, -13.577], [-1.998, -2.384, -13.613], [-3.813, -0.074, -12.403], [-7.063, -6.826, -12.389], [-9.291, -0.092, -12.372], [-6.557, -0.096, -11.318], [-8.909, 2.152, -11.106], [-4.3, -2.164, -10.99], [-8.622, -2.18, -10.974], [-4.916, -6.719, -10.986], [-4.588, 2.109, -10.874], [-4.489, -9.008, -9.42], [-4.561, -4.491, -9.333], [-9.012, -4.489, -9.244], [-9.232, 0.076, -9.234], [-4.276, -0.168, -9.012], [-11.284, -4.492, -7.851], [-11.369, -0.012, -7.761], [-6.77, -4.49, -7.791], [-6.77, 0.001, -7.89], [-2.068, -0.002, -7.696], [-6.75, 2.25, -6.324], [-11.251, -2.25, -6.324], [-6.75, -6.751, -6.324], [-6.75, -2.25, -6.324], [-2.25, -2.25, -6.324], [-4.5, 2.25, -4.631], [-9.0, -2.25, -4.631], [-4.5, -6.751, -4.631], [-4.5, -2.25, -4.631], [-9.0, 2.25, -4.631], [-9.0, -4.501, -2.94], [-9.0, 0.0, -2.94], [-4.5, -4.501, -2.94], [-4.5, 0.0, -2.94], [0.0, 0.0, -2.94], [-11.251, -4.501, -1.47], [-11.251, 0.0, -1.47], [-6.75, -4.501, -1.47], [-6.75, 0.0, -1.47], [-2.25, 0.0, -1.47], [-6.75, 2.25, 0.0], [-11.251, -2.25, 0.0], [-6.75, -6.751, 0.0], [-6.75, -2.25, 0.0], [-2.25, -2.25, 0.0], [-4.5, 2.25, 1.693], [-9.0, -2.25, 1.693], [-4.5, -6.751, 1.693], [-4.5, -2.25, 1.693], [-9.0, 2.25, 1.693], [-9.0, -4.501, 3.384], [-9.0, 0.0, 3.384], [-4.5, -4.501, 3.384], [-4.5, 0.0, 3.384], [0.0, 0.0, 3.384], [-11.251, -4.501, 4.854], [-11.251, 0.0, 4.854], [-6.75, -4.501, 4.854], [-6.75, 0.0, 4.854], [-2.25, 0.0, 4.854], [-6.75, 2.25, 6.324], [-11.251, -2.25, 6.324], [-6.75, -6.751, 6.324], [-6.75, -2.25, 6.324], [-2.25, -2.25, 6.324], [-4.484, 1.995, 7.989], [-9.023, -2.371, 8.02], [-4.46, -6.858, 8.05], [-4.524, -2.217, 8.074], [-9.04, 2.043, 8.007], [-12.958, -4.725, 9.516], [-8.651, -4.748, 9.556], [-9.718, -0.224, 9.648], [-4.439, -4.567, 9.656], [-5.802, -1.526, 10.719], [-6.587, -4.028, 11.181], [-10.811, -4.746, 11.237], [-4.008, 0.32, 11.309], [-7.851, 0.152, 11.486], [-2.5, -4.365, 11.617], [-5.119, -8.381, 12.024], [-5.952, 1.832, 12.194], [-11.669, -1.24, 13.696], [-8.287, -5.853, 13.807], [-9.587, 3.296, 13.852], [-9.408, 0.466, 13.858], [-9.575, -2.292, 13.898], [-11.708, -4.003, 13.935], [-6.136, -6.776, 13.959], [-3.947, -2.369, 13.963], [-6.15, -3.994, 13.942], [-5.979, -1.253, 13.951], [-3.686, 0.358, 14.017], [-7.498, 2.329, 14.205], [-8.87, -4.058, 15.069], [-4.359, -6.256, 15.129], [-7.798, -1.768, 15.129], [-10.002, -6.296, 15.147], [-6.616, 0.489, 15.127], [-3.215, -4.091, 15.145], [-2.198, -1.775, 15.215], [-5.545, -8.505, 15.321], [-10.631, -4.565, 16.497], [-10.526, 0.99, 16.528], [-7.173, -3.491, 16.518], [-8.381, -0.049, 16.499], [-5.032, -4.549, 16.511], [-12.75, -3.465, 16.55], [-4.901, 1.006, 16.551], [-7.224, -6.281, 16.598], [-10.569, -1.778, 16.582], [-2.782, -0.065, 16.634], [-4.969, -1.774, 16.615], [-8.41, 2.778, 16.666], [-5.506, -8.525, 17.929], [-6.67, 0.488, 17.864], [-3.293, -4.022, 17.847], [-8.908, -4.028, 17.847], [-2.135, -1.798, 17.896], [-7.786, -1.771, 17.843], [-4.418, -6.261, 17.857], [-10.053, -6.266, 17.864], [-9.465, 0.475, 19.197], [-6.099, -4.026, 19.196], [-11.708, -4.03, 19.204], [-3.847, 0.475, 19.234], [-3.914, -2.311, 19.211], [-9.529, -2.306, 19.192], [-6.169, -6.795, 19.212], [-7.286, 2.192, 19.224], [-6.033, -1.244, 19.194], [-11.648, -1.241, 19.182], [-8.29, -5.746, 19.2], [-9.4, 3.252, 19.25], [-2.168, -1.77, 20.558], [-7.784, -1.772, 20.525], [-4.395, -6.283, 20.527], [-10.028, -6.286, 20.547], [-3.285, -4.036, 20.53], [-8.904, -4.025, 20.534], [-5.537, -8.517, 20.554], [-6.649, 0.468, 20.546], [-10.573, -1.784, 21.808], [-7.24, -6.268, 21.821], [-8.355, 2.731, 21.843], [-4.944, -1.793, 21.819], [-5.028, -4.575, 21.855], [-10.646, -4.555, 21.85], [-2.803, -0.057, 21.889], [-8.43, -0.054, 21.841], [-7.146, -3.493, 21.831], [-12.763, -3.478, 21.871], [-4.897, 0.994, 21.886], [-10.559, 1.002, 21.856]]}}], "notes_on_the_results": {"notes": ["in cells 1 and 2 the two interfaces together are rich in the semiconductor's anions, as the search could choose among a face's endings and add atoms; a real contact with fewer to draw on could have another barrier", "at electron barriers under 0.14 eV the Fermi level is inside r²SCAN's own conduction band, whose electrons may hold the barrier up", "the search could add or remove atoms at the chemical potentials given, as if from a reservoir, and the interface energy includes what that gained; had the two crystals been their only source, with pure elements left over or the alloy's proportions shifted, the same cells would give 2.66 J/m², or less if those elements reacted in turn", "along (001) this ordered alloy is a stack of pure planes, and the search tried only three of each face's four endings, so which parent compound's layer meets the contact, and a surplus of up to a plane, may come from that limit or from only a slight preference"]}, "run_times": ["structure search with the learned potential PET-MAD, 2 runs (173 to 217 atoms): 1,313 to 1,440 s each on 16 vCPUs (AMD EPYC).", "r²SCAN relaxation in our DFT code (217 atoms): 727 s on 60 vCPUs (Intel Xeon).", "r²SCAN single point in our DFT code (217 atoms): 1,881 s on 60 vCPUs (AMD EPYC).", "r²SCAN relaxation in our DFT code (173 atoms): 350 s on 16 vCPUs (Intel Xeon).", "r²SCAN single point in our DFT code (173 atoms): 421 s on 60 vCPUs (AMD EPYC)."]}